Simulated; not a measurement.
{"formula": "Rb4Ca3Br10", "space_group": "I4/mmm", "property": "relaxed structure and formation energy", "method": {"name": "r²SCAN+rVV10", "program": "dft"}, "notes": ["A learned potential took the relaxation's first steps, and DFT finished it. No distortion of lower symmetry was looked for, except any that an order of spins or orbitals brings, so the crystal may be unstable against one.", "The hull is built from a list of measured and predicted phases of these elements, in the same method. Most of those were relaxed by a learned potential and then loosely by DFT, which in a few left the potential's cell as it was.", "A label such as Rb1 counts that element's sites, in the structure's order.", "The formation energy is relative to bcc Rb, fcc Ca and solid Br₂.", "Our list of phases has no other structure of this formula, so none was compared.", "The gap of a halide in r²SCAN+rVV10 is typically 25 to 35% too narrow, by our tests."], "values": {"formation_energy_eV_per_atom": -2.158, "energy_above_hull_meV_per_atom": 36, "cohesive_energy_eV_per_atom": 3.62, "band_gap_eV": 4.76, "gap_is_direct": false, "least_direct_gap_eV": 4.99, "density_g_per_cm3": 3.38, "volume_Å3_per_atom": 36.5, "magnetic_order": "none", "dimensions_of_bonding": 3, "is_polar": false, "nearest_neighbours_Å": {"Ca–Br": 2.8, "Rb–Br": 3.34}, "neighbours": {"Rb1": "9 Br (1 at 3.34, 4 at 3.66 and 4 at 4.02 Å)", "Rb2": "12 Br (4 at 3.91, 4 at 3.96 and 4 at 3.97 Å) [RbBr₁₂ cuboctahedron]", "Ca1 and Ca2": "6 Br at 2.80 to 2.86 Å [CaBr₆ octahedron, angles 87 to 93°]", "Br1, Br2 and Br4": "2 Ca at 2.81 to 2.86 Å (173 to 180° apart) and 4 Rb at 3.66 to 3.97 Å", "Br3": "1 Ca at 2.80 Å and 5 Rb (1 at 3.34 and 4 at 4.02 Å)"}, "lowest_mixture_of_other_formulas": [{"formula": "RbCaBr3", "space_group": "Cmcm", "share_of_atoms": 0.784, "formation_energy_eV_per_atom": -2.219, "structure_is_by_analogy": true}, {"formula": "Rb4CaBr6", "space_group": "R-3c", "share_of_atoms": 0.216, "formation_energy_eV_per_atom": -2.101, "structure_is_from": "Alexandria"}], "energy_above_that_mixture_meV_per_atom": 36}, "structure": {"cell": {"a": 5.613, "c": 39.38}, "sites": [["Rb", "4e", 0, 0, 0.3002], ["Rb", "4e", 0, 0, 0.431], ["Ca", "2a", 0, 0, 0], ["Ca", "4e", 0, 0, 0.1442], ["Br", "4c", 0, 0.5, 0], ["Br", "4e", 0, 0, 0.0715], ["Br", "4e", 0, 0, 0.2154], ["Br", "8g", 0, 0.5, 0.14]], "relaxed_in": "r²SCAN+rVV10", "before_relaxation": {"source": "a calculated one from the Alexandria database", "space_group": "I4/mmm", "cell": {"a": 5.728, "c": 40.166}, "sites": [["Rb", "4e", 0, 0, 0.299], ["Rb", "4e", 0, 0, 0.4309], ["Ca", "2a", 0, 0, 0], ["Ca", "4e", 0, 0, 0.144], ["Br", "4c", 0, 0.5, 0], ["Br", "4e", 0, 0, 0.0713], ["Br", "4e", 0, 0, 0.2144], ["Br", "8g", 0, 0.5, 0.1405]]}}, "notes_on_the_results": {"notes": ["Through its 6 Br, Ca1 shares corners with 6 Ca (Ca–Br–Ca 180°). Through its 6 Br, Ca2 shares corners with 5 Ca (Ca–Br–Ca 173 to 180°). That count leaves out Rb.", "The relaxed crystal is itself among the listed phases, one from Alexandria.", "No moments survive from a start with parallel spins.", "The band gap is indirect, from the zone-boundary point k = (0.5, 0.5, 0) to Γ. The least direct gap lies at Γ. Here k is in the reciprocal axes of the conventional cell."], "on_the_method": {"known_error": "On compounds with a large volume per atom in our tests, it missed measured formation enthalpies by 0.06 eV per atom and volumes by 1.7% on average. Its competing phases and elements may have used any of our builds. Put on one zero, their energies agreed within 0.13 meV per atom in nine of ten, but about one magnetic run in fifty ended in another state."}}, "run_times": {"relaxation_and_ground_state": ["The learned potential PET-MAD, first guess at the structure, which DFT may not use (17 atoms): 7 s on 4 vCPUs (AMD EPYC).", "r²SCAN+rVV10 single point (17 atoms, 25 k-points, spin-polarised): 18 s on 4 vCPUs (Intel Xeon).", "r²SCAN+rVV10 relaxation, 2 runs (17 atoms): 11 s (81 k-points, 2 steps) and 13 s (25 k-points, 6 steps) on 16 vCPUs (Intel Xeon).", "r²SCAN+rVV10 single point with band energies, 2 runs (17 atoms, 25 k-points): 11 s (bands at 12 k-points) and 13 s (bands at 30 k-points) on 16 vCPUs (Intel Xeon).", "Together these used 14 vCPU-minutes."]}}